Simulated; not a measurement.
{"property": "adsorption energy", "adsorbate": "AsH3", "adsorbate_name": "arsine", "adsorbate_formula": "H3As", "surface": "a free sheet of graphene", "series": ["Adsorption of the hydrides of Ge, As, Se and Br on a free sheet of graphene, changing the element", "Adsorption of the hydrides of group 15 on a free sheet of graphene, changing the element", "Adsorption of AsH3 on layered materials, changing the material"], "definition": "The energy of the slab with one adsorbate, less those of the relaxed clean slab and the free adsorbate, so that a negative one means binding. It has no zero-point, thermal or spin–orbit term.", "method": "Plane-wave PAW DFT, with a dipole correction and Gaussian smearing of 0.2 eV, extrapolated to none. r²SCAN+rVV10 relaxed the slabs at a cutoff of 570 eV with a shifted 3×3 mesh. rev-vdW-DF2 and RPBE-D3 are self-consistent single points on those structures, at 510 eV. D3 is the dftd3 library's, with zero damping for RPBE. The free adsorbate is in a box, at Γ with 0.01 eV of smearing. The DFT code's cutoffs are the middle of a smooth edge, and its single points have its search for lower electronic states. The slab's runs have no spin.", "slab": "The sheet has the bulk crystal's lattice, and one atom is held so that it can't drift. Its cell has 50 C, and one adsorbate on one side, which is 0.77 per nm².", "search": "The learned potential PET-MAD with D3 and another learned potential proposed poses from 208 starts and 48 further moves. DFT took a few steps in 10 trials, and went on to relax 4. The search was for the whole molecule, and didn't look for its reactions, whose products may lie much lower. Starts were put in contact, so a barrier may lie between the gas and a structure here.", "known_errors": "Against 9 measured energies of hydrocarbons, N₂ and CO on graphite or graphene, r²SCAN+rVV10 passed our check. It missed them by 0.01 eV on average (3% of their mean), and changes between like cases by 0.02 eV (7%). The other methods' errors in the energies were 6% in rev-vdW-DF2 and 6% in RPBE-D3. None of those adsorbates had As, so this case counts as unchecked. In 76 adsorptions of molecules on silicon and, less often, its oxide and nitride, mostly weak ones, the mean differences from our values corrected to CCSD(T) were 8% (0.05 eV) for r²SCAN+rVV10, 10% for rev-vdW-DF2, 12% for ωB97M-V, 15% for RPBE-D3 and 17% for HSE06-D3. In 70 random cases, two searches that were at least as thorough as this one differed by over 0.05 eV in five (by up to 1.2 eV, or about 50%), and in a sixth only one of them found a minimum with the molecule whole. So a lower structure is missed in a few per cent or more. In 25 cases, 1.3 to 2 times the area moved the energy by 0.02 eV on average (1%), and 0.19 at most. In 27 cases on nine crystalline faces, a slab half as thick again moved it by 0.01 eV on average (1%) and 0.08 at most, but on rutile TiO₂(110) the thickness moved it by up to 0.3 eV (12%).", "adsorption_energy_eV": {"r²SCAN+rVV10": -0.2, "rev-vdW-DF2": -0.2, "RPBE-D3": -0.21}, "agreement": "The 3 functionals agree on the sign. They span 0.01 eV, or 5% of r²SCAN+rVV10's value.", "in_r²SCAN+rVV10": {"geometry": {"about": "A bond here is a distance within 0.4 Å of the sum of two covalent radii, or 0.3 Å with H.", "binding": "No atom of it is within bonding distance of the surface, and it has no ordinary hydrogen bond.", "pair_that_comes_nearest_to_a_bond_ang": {"adsorbate As to surface C": 3.43}, "height_of_its_lowest_As_over_the_outermost_C_ang": 3.4, "its_most_changed_bonds_free_and_adsorbed_ang": {"As–H": [[1.516, 1.518], [1.516, 1.518], [1.516, 1.518]]}, "largest_move_in_the_slab_but_for_H_ang": {"C": 0.04}, "shortest_distance_to_its_periodic_images_ang": 10.1}, "parts_of_the_energy_eV": {"straining_the_slab": 0.0, "straining_the_adsorbate": 0.0, "joining_the_two_in_those_shapes": -0.2}, "rVV10's_term_within_the_whole_eV": -0.12, "bader_charges_e": {"net_on_the_adsorbate's_atoms": 0.01}, "dipole_of_the_free_adsorbate_debye": 0.24, "work_function_clean_and_covered_eV": [4.27, 4.29], "vibrations": {"about": "Harmonic and unscaled. The slab is fixed. Modes against the surface are rough, and those under 100 cm⁻¹ aren't listed.", "free_per_cm": [2204, 2204, 2187, 1021, 1020, 929], "adsorbed_per_cm": [2194, 2193, 2176, 1018, 1015, 925, 159, 152], "change_of_zero_point_energy_on_adsorption_eV": 0.03}, "structure": {"about": "In Å, from the slab's nearest atom, with z along the outward normal.", "cell_ang": [[12.274, 0.0, 0.0], [-6.137, 10.629, 0.0], [0.0, 0.0, 17.0]], "adsorbate": ["As 1.38 0.81 3.42", "H 0.86 0.51 4.82", "H 0.01 1.26 2.96", "H 1.11 -0.61 2.97"], "nearest_atoms_of_the_slab": ["C 0.00 0.00 0.00", "C -1.23 0.71 0.01", "C 1.23 0.71 -0.01", "C 0.00 -1.42 0.01", "C -1.23 2.13 0.01", "C 2.46 0.00 0.00", "C 1.23 2.13 0.00", "C 1.23 -2.13 0.01", "C 2.46 -1.42 0.01", "C 0.00 2.83 0.01"]}}, "orbital_levels_from_the_vacuum_eV": {"about": "An empty level within 1.2 eV of the vacuum is left out.", "r²SCAN+rVV10": {"free_adsorbate": {"highest_filled": -7.06}}}, "runs_below": "They are those on the slab with its adsorbate, and any that ran out of memory. The references' had like inputs, and are left out with their warnings. The first steps were stopped after six on purpose, which the DFT code can call a failure.", "run_times": ["relaxations with a learned potential, and not DFT (54 atoms): 16 s on one shared H100.", "search for poses with the learned potential PET-MAD-S 1.6.0 and D3 (54 atoms): 675 s on 16 vCPUs (AMD EPYC).", "r²SCAN+rVV10 first steps from several poses in the DFT code, 3 runs (54 atoms): 364 to 497 s each on 8 vCPUs (Intel Xeon).", "r²SCAN+rVV10 relaxation, 3 runs (54 atoms): 82 to 524 s each on 8 vCPUs (AMD EPYC, Intel Xeon).", "r²SCAN+rVV10 forces at displaced structures, for vibrations, in the DFT code (54 atoms): 552 s on 8 vCPUs (AMD EPYC).", "r²SCAN+rVV10 single point, 2 runs (54 atoms): 74 to 109 s each on 8 vCPUs (AMD EPYC, Intel Xeon).", "rev-vdW-DF2 and RPBE single points (54 atoms): 31 s on 8 vCPUs (AMD EPYC)."]}